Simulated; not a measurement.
{"formula": "FeAsTe", "space_group": "P2_1/c", "property": "phonon spectrum", "method": {"name": "harmonic phonons by finite displacements in r²SCAN", "program": "The DFT code for the forces and phonopy 4.13 for the interpolation, with our own scripts for the force constants and sums", "known_error": "In our tests of r²SCAN on insulators without moments, the highest optical frequency at Γ, without any longitudinal shift, was typically 1.3% from the measured one (91 crystals) and the entropy at 298 K 1.2% (62), with nine in ten within about 6 and 4%, but one soft polar mode was 30% too low."}, "notes": ["The force constants are from frozen waves at 8 distinct wavevectors, on a superlattice that is at least 12 Å across.", "The LO–TO splitting is from Born charges and ε∞ found by perturbation theory with r²SCAN.", "The optical frequencies at Γ are without the shift of the longitudinal modes.", "The sums over the modes are given whether or not the crystal survives to each temperature, and leave out anharmonicity and thermal expansion.", "An instability between the calculated wavevectors could be missed, as could a weak one to a uniform strain.", "The Debye temperature is that of a Debye spectrum with the same mean frequency, and can lie far from the usual one, which rests on the sound waves.", "The dispersion's lines are in the reciprocal axes of the conventional cell, and run from Γ up to the wave that doubles the primitive cell. A point with * is interpolated, which is least sure for the lowest branches, and can make a real mode imaginary. At ζ = 0 the longitudinal modes have their shift for that direction.", "Wavevectors q are in the reciprocal axes of the conventional cell.", "The values leave out spin–orbit coupling."], "caution": "The crystal's structure or ground state is in some doubt; see the notes after the results.", "values": {"has_imaginary_modes": false, "highest_frequency_cm-1": 353, "optical_frequencies_at_gamma_cm-1": [103, 104, 132, 136, 138, 139, 150, 157, 167, 180, 180, 184, 186, 189, 196, 198, 202, 213, 222, 223, 238, 252, 256, 265, 273, 275, 276, 280, 283, 309, 311, 313, 324], "highest_longitudinal_frequency_at_gamma_cm-1": 353, "frequencies_at_zone_boundary_cm-1": {"q = (1/2, 0, 0)": [74, 85, 87, 88, 133, 134, 138, 139, 148, 149, 152, 156, 159, 174, 176, 177, 178, 191, 201, 204, 206, 218, 225, 238, 261, 270, 270, 274, 279, 282, 293, 304, 304, 317, 326, 341], "q = (0, 0, 1/2)": [81, 81, 88, 88, 135, 135, 138, 138, 143, 143, 157, 157, 171, 171, 179, 179, 185, 185, 196, 196, 211, 211, 232, 232, 269, 269, 273, 273, 281, 281, 290, 290, 314, 314, 335, 335], "q = (0, 1/2, 0)": [83, 83, 95, 95, 123, 123, 134, 134, 142, 142, 157, 157, 166, 166, 170, 170, 189, 189, 210, 210, 215, 215, 229, 229, 266, 266, 269, 269, 284, 284, 291, 291, 310, 310, 328, 328], "q = (1/2, 0, 1/2)": [100, 100, 107, 107, 121, 121, 136, 136, 142, 142, 155, 155, 166, 166, 180, 180, 186, 186, 197, 197, 207, 207, 238, 238, 266, 266, 274, 274, 281, 281, 286, 286, 315, 315, 336, 336], "q = (1/2, 1/2, 1/2)": [105, 105, 117, 117, 122, 122, 125, 125, 138, 138, 166, 166, 170, 170, 185, 185, 188, 188, 199, 199, 202, 202, 232, 232, 266, 266, 277, 277, 287, 287, 288, 288, 317, 317, 329, 329], "q = (1/2, 1/2, 0)": [106, 106, 113, 113, 124, 124, 131, 131, 142, 142, 154, 154, 171, 171, 179, 179, 179, 179, 198, 198, 207, 207, 229, 229, 276, 276, 279, 279, 284, 284, 303, 303, 307, 307, 328, 328], "q = (0, 1/2, 1/2)": [108, 108, 113, 113, 119, 119, 131, 131, 147, 147, 153, 153, 167, 167, 179, 179, 186, 186, 196, 196, 202, 202, 234, 234, 272, 272, 277, 277, 291, 291, 292, 292, 313, 313, 330, 330]}, "dispersion_cm-1": {"(ζ, 0, 0)": {"ζ = 0": [0, 0, 0, 103, 104, 132, 136, 138, 139, 150, 157, 167, 180, 180, 184, 187, 189, 196, 199, 205, 213, 222, 223, 238, 252, 256, 266, 273, 275, 276, 280, 298, 311, 313, 324, 345], "ζ = 1/4*": [44, 49, 78, 101, 106, 132, 135, 135, 144, 150, 158, 160, 174, 176, 181, 186, 188, 192, 201, 202, 208, 219, 224, 237, 257, 264, 267, 273, 277, 278, 286, 302, 309, 314, 326, 343], "ζ = 1/2": [74, 85, 87, 88, 133, 134, 138, 139, 148, 149, 152, 156, 159, 174, 176, 177, 178, 191, 201, 204, 206, 218, 225, 238, 261, 270, 270, 274, 279, 282, 293, 304, 304, 317, 326, 341]}, "(0, ζ, 0)": {"ζ = 0": [0, 0, 0, 103, 104, 132, 136, 138, 140, 150, 157, 167, 180, 180, 186, 187, 189, 196, 198, 202, 216, 222, 223, 238, 254, 265, 270, 273, 275, 276, 280, 283, 309, 311, 313, 350], "ζ = 1/4*": [43, 53, 78, 110, 111, 116, 127, 137, 141, 151, 157, 162, 171, 173, 177, 183, 193, 200, 203, 206, 213, 216, 227, 232, 258, 268, 269, 273, 279, 282, 283, 288, 310, 312, 313, 344], "ζ = 1/2": [83, 83, 95, 95, 123, 123, 134, 134, 142, 142, 157, 157, 166, 166, 170, 170, 189, 189, 210, 210, 215, 215, 229, 229, 266, 266, 269, 269, 284, 284, 291, 291, 310, 310, 328, 328]}, "(0, 0, ζ)": {"ζ = 0": [0, 0, 0, 103, 104, 132, 136, 138, 139, 150, 157, 167, 180, 182, 184, 187, 189, 196, 200, 202, 213, 222, 223, 238, 252, 256, 265, 273, 275, 276, 280, 300, 311, 313, 324, 345], "ζ = 1/4*": [46, 50, 80, 100, 106, 132, 134, 138, 144, 151, 155, 158, 171, 181, 181, 188, 191, 196, 196, 200, 205, 218, 226, 235, 262, 264, 271, 273, 276, 276, 281, 303, 309, 314, 328, 342], "ζ = 1/2": [81, 81, 88, 88, 135, 135, 138, 138, 143, 143, 157, 157, 171, 171, 179, 179, 185, 185, 196, 196, 211, 211, 232, 232, 269, 269, 273, 273, 281, 281, 290, 290, 314, 314, 335, 335]}}, "density_of_states": {"bin_width_cm-1": 20, "percent_of_modes": [0, 0, 1, 1, 3, 8, 9, 10, 9, 11, 8, 6, 0, 12, 9, 6, 5, 1]}, "mean_frequency_cm-1": 204, "mean_frequency_by_element_cm-1": {"Fe": 266, "As": 199, "Te": 148}, "debye_temperature_of_the_mean_frequency_K": 392, "widest_gap_cm-1": 13, "branch_groups": [{"branches": 24, "range_cm-1": [0, 239], "kinetic_energy_percent": {"Te": 49, "As": 41, "Fe": 10}}, {"branches": 12, "range_cm-1": [252, 353], "kinetic_energy_percent": {"Fe": 79, "As": 18}}], "zero_point_energy_meV_per_atom": 38.0, "vibrational_free_energy_meV_per_atom": {"50 K": 38, "100 K": 36, "200 K": 21, "298 K": -3, "600 K": -120, "1000 K": -334}, "vibrational_entropy_J_per_K_mol_atoms": {"50 K": 1.6, "100 K": 7.5, "200 K": 19.5, "298 K": 28.2, "600 K": 44.8, "1000 K": 57.4}, "isochoric_heat_capacity_J_per_K_mol_atoms": {"50 K": 4.4, "100 K": 13.1, "200 K": 20.6, "298 K": 22.8, "600 K": 24.4, "1000 K": 24.7}, "isochoric_specific_heat_at_298_K_J_per_g_K": 0.265, "mean_on_site_force_constant_N_per_m": {"Fe": 245, "As": 191, "Te": 180}, "rms_displacement_along_one_axis_at_298_K_Å": {"Fe": 0.056, "As": 0.062, "Te": 0.06}, "rms_displacement_along_one_axis_at_0_K_Å": {"Fe": 0.036, "As": 0.036, "Te": 0.031}, "rms_displacement_by_axis_at_298_K_Å": {"Fe": {"a": 0.056, "b": 0.055, "c": 0.055}, "As": {"a": 0.062, "b": 0.061, "c": 0.061}, "Te": {"a": 0.061, "b": 0.059, "c": 0.06}}}, "structure": {"cell": {"a": 6.202, "b": 6.102, "c": 6.227, "beta": 114.13}, "sites": [["Fe", "4e", 0.2146, 0.0094, 0.2077], ["As", "4e", 0.143, 0.1478, 0.8376], ["Te", "4e", 0.3464, 0.6285, 0.1342]], "relaxed_in": "r²SCAN", "starting_structure": "a calculated one from the Materials Project"}, "ground_state": {"method": "r²SCAN", "program": "dft", "energy_above_hull_meV_per_atom": 0, "magnetic_order": "none"}, "notes_on_the_results": {"notes": ["The zone's boundary is listed only where a wave doubles the cell. The softest mode there has 48% of its kinetic energy on Te, 34% on As and 18% on Fe, and moves the atoms mostly along c. As moves furthest.", "The remaining notes are on the crystal's structure and ground state.", "Without spin–orbit coupling, a narrow gap in r²SCAN of a compound of Sb, Te, Hg or Tl can be too wide as well as too narrow."]}, "run_times": {"this_property": ["r²SCAN single point, 82 runs: from 20 s (12 atoms, 256 k-points) to 2.1 min (24 atoms, 128 k-points) on 16 vCPUs (AMD EPYC), summing to 82 min.", "r²SCAN DFPT permittivity and Born charges with their ground state (12 atoms, 5×5×5 k-mesh, further k-points of its own for the field's response): 38 s on 16 vCPUs (AMD EPYC).", "phonopy, phonon spectrum and thermal properties from given force constants (12 atoms): 4 s on 4 vCPUs (Intel Xeon).", "phonopy, phonon density of states from given force constants (12 atoms): 2 s on 4 vCPUs (Intel Xeon).", "phonopy, phonon dispersion from given force constants (12 atoms): 2 s on 4 vCPUs (Intel Xeon).", "Together these used 22 vCPU-hours."]}}